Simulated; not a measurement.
{"formula": "La6MgSi2", "space_group": "Immm", "property": "magnetic ground state among collinear orders", "method": {"name": "r²SCAN", "program": "dft", "known_error": "On metals with no moment on V to Ni or in an f shell in our tests, it told rightly whether a magnet has a net moment or is an antiferromagnet in 4 of 7, gave moments to 7 of 18 that have no magnetic order, and made weak magnets' moments several times too large. Its competing phases and elements may have used any of our builds. Put on one zero, their energies agreed within 0.13 meV per atom in nine of ten, but about one magnetic run in fifty ended in another state."}, "notes": ["The moments are spins alone, and a site's is that within a sphere whose radius is about 0.4 of its atom's shortest bond.", "A label such as La1 counts that element's sites, in the structure's order."], "caution": "Some of these results are doubtful; see the notes after them.", "structure": {"cell": {"a": 10.29, "b": 10.495, "c": 10.701}, "sites": [["La", "8l", 0, 0.2029, 0.2555], ["La", "8m", 0.3058, 0, 0.3313], ["La", "8n", 0.2758, 0.1736, 0], ["Mg", "2a", 0, 0, 0], ["Mg", "2c", 0.5, 0.5, 0], ["Si", "4g", 0, 0.3325, 0], ["Si", "4j", 0.5, 0, 0.1122]], "relaxed_in": "r²SCAN", "starting_structure": "a calculated one from the Alexandria database"}, "values": {"magnetic_order": "ferromagnetic", "kind_of_order_is_decided_in_this_method": true, "net_moment_μB_per_formula_unit": 0.82, "magnetisation_T": 0.033, "site_moments_μB": {"La1": 0.09, "La3": 0.03, "Mg2": 0.14}, "spin_polarisation_at_fermi_level_percent": -3, "list_of_orders": [{"order": "parallel spins", "energy_meV_per_magnetic_atom": 0}, {"order": "no moments", "energy_meV_per_magnetic_atom": 21}]}, "ground_state": {"method": "r²SCAN", "program": "dft", "energy_above_hull_meV_per_atom": 27}, "notes_on_the_results": {"notes": ["By their coarse meshes of k-points, the list's energies can be several meV off.", "The polarisation is averaged over about 0.1 eV, and is negative since it favours the minority spin.", "DFT often gives a metal weak moments that the real one lacks, so this one's may not be real.", "This is the lowest state found from eight collinear starts. The list's distances and energies, per magnetic atom, are from rougher runs with fewer k-points, on the structure relaxed from parallel spins. With the two compared states relaxed and with the full k-points, the best other state lies 19.7 meV per magnetic atom higher. Most of the moment lies outside the spheres of the atoms that count as magnetic, so these energies aren't couplings between those atoms' spins. The atoms that count as magnetic here are 1/3 of the La."]}}